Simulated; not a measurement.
{"formula": "Mn2Co", "space_group": "Pnma", "property": "electric field gradients and quadrupole couplings", "method": {"name": "r²SCAN", "program": "dft", "known_error": "In our tests on 74 crystals, none a known magnet or with a U, 83 quadrupole couplings lay typically 10% from the measured ones, but small ones can be far off, and in four salts with nearly degenerate d orbitals Fe's Mössbauer splittings were mostly 1.6 to 3 times too large."}, "notes": ["The gradients are for atoms at rest. Vzz is the tensor's principal value of largest size. A coupling is the size of eQVzz/h, for the isotope's tabulated quadrupole moment Q (Stone, IAEA, INDC(NDS)-0833, 2021). A site's number counts its element's sites in the structure's order.", "The gradients are those of the magnetic state, whose order, uneven filling of the orbitals or slight distortion can give a site a gradient or an asymmetry that the structure's symmetry forbids. Where it makes a site's atoms differ, the largest is given. An NQR line leaves out the hyperfine field of that order, which would split it.", "The remaining notes are on the crystal's structure and ground state.", "r²SCAN puts the magnetic metals Cr, Fe and Co too low in energy beside many of their compounds, so one that has been made can seem unstable, most of all where that element is among its competing phases.", "r²SCAN can give a metal moments that are too large, or that the real one lacks, and can choose the wrong order.", "r²SCAN's large moments on Mn made several metals' volumes over 5% too large in our tests."], "caution": "Some of these results are doubtful; see the notes after them.", "values": {"sites": {"Mn1": {"Vzz_1e21_V_per_m2": 0.63, "asymmetry": 0.71, "isotope": "55Mn", "quadrupole_coupling_size_MHz": 5.0, "highest_NQR_line_MHz": 1.39}, "Mn2": {"Vzz_1e21_V_per_m2": 2.09, "asymmetry": 0.08, "isotope": "55Mn", "quadrupole_coupling_size_MHz": 16.7, "highest_NQR_line_MHz": 5.01}, "Co": {"Vzz_1e21_V_per_m2": -1.47, "asymmetry": 0.66, "Vzz_axis": "along b", "isotope": "59Co", "quadrupole_coupling_size_MHz": 14.9, "highest_NQR_line_MHz": 3.05}}}, "structure": {"cell": {"a": 5.076, "b": 4.133, "c": 7.263}, "sites": [["Mn", "4c", 0.014, 0.25, 0.2478], ["Mn", "4c", 0.1848, 0.25, 0.5808], ["Co", "4c", 0.172, 0.25, 0.9205]], "relaxed_in": "r²SCAN", "starting_structure": "a calculated one from the Alexandria database"}, "ground_state": {"method": "r²SCAN", "program": "dft", "energy_above_hull_meV_per_atom": 152, "magnetic_order": "antiferromagnetic"}, "notes_on_the_results": {"notes": ["By Löwdin's projections, Co's d orbitals hold 7.86 electrons, and dxy + dx²−y² − (dxz + dyz)/2 − dz² is 0.00, with z along the axis of Vzz. These counts move charge from anions to cations, so they compare only between sites with like neighbours, and to about 0.03 electron. A positive imbalance makes Vzz more positive, but uneven p orbitals, which aren't counted, often outweigh it.", "At Mn1 and Mn2, a coarser mesh of k-points may change the gradient by up to a quarter, or by 0.04 × 10²¹ V/m² where it is small.", "The remaining notes are on the crystal's structure and ground state.", "The crystal's relaxation moved far from the starting structure.", "The crystal lies 152 meV per atom above another structure of this formula, one from our own calculations in space group I4/mmm."]}, "run_times": {"this_property": ["r²SCAN single point with electric field gradients, 2 runs (12 atoms, spin-polarised): 68 s (560 k-points) and 88 s (1,188 k-points) on 16 vCPUs (AMD EPYC).", "r²SCAN single point (12 atoms, 560 k-points, spin-polarised): 82 s on 16 vCPUs (AMD EPYC).", "Together these used 63 vCPU-minutes."]}}